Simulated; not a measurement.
{"formula": "La2CoAlO6", "space_group": "R-3", "property": "effective masses", "method": {"name": "r²SCAN+U without spin–orbit coupling or phonons, as the bare bands' conductivity masses, averaged over each edge's carriers at 300 K", "program": "The DFT code and BoltzTraP2 26.3.1"}, "notes": ["A carrier's mass is the harmonic mean over directions.", "The distance to the next band is the least at one k-point, among the states within 0.1 eV of the edge.", "Coordinates of k are in the reciprocal axes of the conventional cell.", "The remaining notes are on the crystal's structure and ground state.", "In a compound of low-spin Fe, Co or Ni without moments, the gap in r²SCAN+U can be too wide as well as too narrow."], "caution": "Some of these results are doubtful; see the notes after them.", "values": {"electron_mass_mₑ": 1.4, "electron_masses_by_direction_mₑ": {"in the ab plane": 1.5, "along c": 1.4}, "electron_density_of_states_mass_mₑ": 2.8, "effective_density_of_conduction_states_at_300_K_per_cm3": 1.2e+20, "conduction_bottom_at": "zone-boundary point k = (0, 0.5, 1)", "distance_to_the_next_conduction_band_eV": 0.74, "hole_mass_mₑ": 4.1, "hole_masses_by_direction_mₑ": {"in the ab plane": 4.9, "along c": 3.2}, "hole_density_of_states_mass_mₑ": 12, "effective_density_of_valence_states_at_300_K_per_cm3": 1e+21, "valence_top_at": "zone-boundary point k = (0, 0.5, 1)", "distance_to_the_next_valence_band_eV": 0.01}, "structure": {"cell": {"a": 5.379, "c": 13.082}, "sites": [["La", "6c", 0, 0, 0.2498], ["Co", "3a", 0, 0, 0], ["Al", "3b", 0, 0, 0.5], ["O", "18f", 0.002, 0.4641, 0.2495]], "relaxed_in": "r²SCAN+U (U = 2.3 eV on Co)", "starting_structure": "a calculated one from the Alexandria database"}, "ground_state": {"method": "r²SCAN+U", "program": "dft", "energy_above_hull_meV_per_atom": 0, "magnetic_order": "none"}, "notes_on_the_results": {"notes": ["The remaining notes are on the crystal's structure and ground state.", "In its magnetic order, a distortion shifts atoms by up to 0.02 Å, which is averaged out in the structure that is given."], "on_the_method": {"known_error": "We have no test on bands as narrow as its holes', whose masses depend strongly on the functional and the U, and whose real carriers often hop as small polarons."}}, "run_times": {"this_property": ["r²SCAN+U single point with band energies, 6 runs (10 atoms, 7×7×7 k-mesh): from 9 s (bands at 1 k-point) to 17 s (bands at 320 k-points) on 16 vCPUs (AMD EPYC), summing to 81 s.", "BoltzTraP2, band interpolation and Boltzmann transport (10 atoms, 7 bands, 796 irreducible k-points): 22 s on 4 vCPUs (Intel Xeon).", "Together these used 23 vCPU-minutes."]}}